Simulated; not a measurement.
{"formula": "LaAl12O19", "space_group": "P6_3mc", "property": "Bader charges", "method": {"name": "r²SCAN, with Bader's analysis of the density", "program": "our DFT code", "known_error": "In our tests on over 100 crystals, our DFT code's and VASP's mean charges of an element differed by 0.01 e in the median, and by about 0.3 e at most, in perchlorates, where our DFT code's match a calculation with all the electrons."}, "notes": ["Sites are numbered by element in the order of the structure's list, and are given only where an element's atoms differ by 0.05 e or more.", "A Bader charge is not an oxidation state: in a salt it's usually smaller, and in an alloy it also counts how the atoms share the space.", "Our own script averages the atoms' charges, and gives any maximum of the density on a bond between two like atoms of a non-metal or metalloid to those atoms.", "Electrons between the atoms, as in an electride, count as an atom's unless the density has a maximum there.", "The remaining notes are on the crystal's structure and ground state.", "Without a U, r²SCAN can turn an insulating oxide or halide with moments into a metal.", "r²SCAN can give a metal moments that are too large, or that the real one lacks, and can choose the wrong order."], "caution": "The crystal's structure or ground state is in some doubt; see the notes after the results.", "values": {"mean_charges_e": {"La": 1.88, "Al": 2.57, "O": -1.72}, "charges_of_unlike_sites_e": {"Al1": 2.53, "Al2": 2.59, "Al3": 2.55, "Al4": 2.6, "Al5": 2.59, "Al6": 2.54, "Al7": 2.58, "Al8": 2.58, "O1": -1.75, "O2": -1.71, "O3": -1.76, "O4": -1.76, "O5": -1.75, "O6": -1.75, "O7": -1.69, "O8": -1.7, "O9": -1.7}, "mean_basin_volumes_Å3": {"La": 18.7, "Al": 3.3, "O": 12.7}}, "structure": {"cell": {"a": 5.584, "c": 22.158}, "sites": [["La", "2b", "1/3", "2/3", -0.0001], ["Al", "2a", 0, 0, 0.0149], ["Al", "2a", 0, 0, 0.2513], ["Al", "2b", "1/3", "2/3", 0.2781], ["Al", "2b", "1/3", "2/3", 0.4416], ["Al", "2b", "1/3", "2/3", 0.5612], ["Al", "2b", "1/3", "2/3", 0.7244], ["Al", "6c", 0.1673, 0.8327, 0.8593], ["Al", "6c", 0.1692, 0.8308, 0.1438], ["O", "2a", 0, 0, 0.1019], ["O", "2a", 0, 0, 0.3968], ["O", "2b", "1/3", "2/3", 0.1956], ["O", "2b", "1/3", "2/3", 0.8069], ["O", "6c", 0.1545, 0.8455, 0.6985], ["O", "6c", 0.1557, 0.8443, 0.3023], ["O", "6c", 0.1815, 0.8185, 0.5022], ["O", "6c", 0.4968, 0.5032, 0.1028], ["O", "6c", 0.4969, 0.5031, 0.9002]], "relaxed_in": "r²SCAN", "starting_structure": "a calculated one from the Materials Project"}, "ground_state": {"method": "r²SCAN", "program": "our DFT code", "energy_above_hull_meV_per_atom": 68, "magnetic_order": "ferromagnetic", "kind_of_order_is_decided_in_this_method": false}, "notes_on_the_results": {"notes": ["The remaining notes are on the crystal's structure and ground state.", "The magnetic order is undecided, since the lowest states are too close to rank with confidence.", "A distortion to a lower symmetry strains the crystal by up to 0.6% and shifts atoms by up to 0.08 Å, which is averaged out in the structure that is given.", "The ground state's Fermi level lies about 0.8 eV above a gap of about 5.7 eV, with 2 electrons between them for every 64 atoms."]}, "run_times": {"this_property": ["Our DFT code, r²SCAN single point with Bader charges (64 atoms, 168 k-points, spin-polarised): 3.5 min on 16 vCPUs (AMD EPYC)."]}}